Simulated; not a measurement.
{"formula": "Ir4Zn", "space_group": "I4/m", "property": "optical response and colour of a metal", "method": {"name": "r²SCAN", "program": "dft", "known_error": "In our tests on 21 metals, its reflectance near 633 nm missed the measured one by 4 percentage points in the median, but by 19 to 28 in copper, TiN and AuAl₂, and in an earlier test by 38 in VN."}, "notes": ["The spectrum is that of independent particles, without local fields or spin–orbit coupling. The free electrons' damping isn't calculated, but taken as 0.1 eV. The transitions between bands are smeared by 0.1 eV, and their lifetimes, which would smooth peaks and dips, are left out.", "A reflectance is a flat surface's at normal incidence, and the colour is that of its mirror reflection in daylight. They and ε are means over polarisations. The film is free-standing and has that mean ε, and the sunlight is AM1.5G. The sphere is far smaller than the wavelength, and a value for a range is a mean over photon energy.", "The lowest plasmon is taken as the first energy at which ε₁ rises through zero with an ε₂ under 2, or under 5 if that zero is sharp."], "values": {"unscreened_plasma_energy_of_free_electrons_eV": 3.39, "least_unscreened_plasma_energy_over_polarisations_eV": 3.32, "polarisation_of_plasmon_and_onset": "none, as they are those of the mean ε", "lowest_plasmon_eV": null, "interband_onset_eV": null, "reflectance_percent": {"450 nm": 72, "550 nm": 70, "633 nm": 70, "650 nm": 70}, "permittivity_at_633_nm": {"ε1": -6.8, "ε2": 52}, "interband_ε2": {"0.5 eV": 83, "0.75 eV": 90, "1 eV": 73, "1.25 eV": 68, "1.5 eV": 69, "2 eV": 51, "3 eV": 21, "5 eV": 7.2}, "plasmonic_quality_−ε1/ε2_at_633_nm": 0.13, "colour_CIELAB": {"L*": 87, "a*": 0, "b*": -1, "C*": 2}, "sunlight_absorbed_by_an_opaque_piece_percent": 30, "daylight_through_a_10_nm_film_percent": 7, "width_of_hyperbolic_range_eV": 0.0, "absorption_of_a_small_sphere_in_water_um2_per_um3": {"400 to 700 nm": 6.7, "700 to 1350 nm": 2.1}, "mean_interband_ε2_from_800_to_2500_nm": 77}, "structure": {"cell": {"a": 6.039, "c": 3.851}, "sites": [["Ir", "8h", 0.1958, 0.3966, 0], ["Zn", "2a", 0, 0, 0]], "relaxed_in": "r²SCAN", "starting_structure": "a calculated one from the Alexandria database"}, "ground_state": {"method": "r²SCAN", "program": "dft", "energy_above_hull_meV_per_atom": 29, "magnetic_order": "none"}, "notes_on_the_results": {"notes": ["The free electrons' plasma energy is 3.39 eV (3.3 across c and 3.5 along c). The mean ε₁ first rises through zero at 0.35 eV, but with an ε₂ of 117 that is too damped to count as a plasmon. The mean ε has no plasmon up to 24 eV.", "The mean ε₂ of the transitions between bands is already over 1 at 0.3 eV, the lowest energy that is looked at, so no onset is given.", "At 633 nm, depending on the polarisation, it reflects 69% across c and 71% along c, a contrast of 3 points by the unrounded values.", "The absorption of a small sphere of it in water has no strong, clear peak between 0.5 and 5 eV, but rises to 67 μm² per μm³ by 5 eV. The sphere's plasmon needs ε₁ near −3.5 and a small ε₂.", "From 7.26 eV to 7.61 eV, ε₁ is negative for one polarisation and positive for another, and that is the widest of several such stretches. But to count as hyperbolic it has to be larger in size than ε₂ in both, and no such range is 0.05 eV wide. Within that stretch it comes nearest at 7.46 eV, where ε is −0.22 + 4.3i across c and 0.22 + 4.3i along c."]}, "run_times": {"this_property": ["r²SCAN single point with independent-particle optics (5 atoms, 864 k-points, 432-point k-mesh for the optics, 84 bands, k·p interpolation between the k-points): 58 s on 4 vCPUs (AMD EPYC)."]}}